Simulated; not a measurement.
{"formula": "La6Al2C", "space_group": "Fm-3m", "property": "relaxed structure and formation energy", "method": {"name": "r²SCAN", "program": "dft", "known_error": "On alloys and other crystals with few anions or none in our tests, it missed measured formation enthalpies by 0.05 eV per atom and volumes by 1.5% on average. Its competing phases and elements may have used any of our builds. Put on one zero, their energies agreed within 0.13 meV per atom in nine of ten, but about one magnetic run in fifty ended in another state."}, "notes": ["A learned potential took the relaxation's first steps, and DFT finished it. No distortion of lower symmetry was looked for, except any that an order of spins or orbitals brings, so the crystal may be unstable against one.", "The states at the Fermi level are averaged over about 0.1 eV.", "The formation energy is relative to double hcp La, fcc Al and graphite.", "Our list of phases has no other structure of this formula, so none was compared."], "values": {"formation_energy_eV_per_atom": -0.285, "energy_above_hull_meV_per_atom": null, "cohesive_energy_eV_per_atom": 4.55, "band_gap_eV": 0.0, "states_at_fermi_level_per_eV_per_atom": 0.51, "unenhanced_sommerfeld_coefficient_mJ_per_K2_per_mol_of_atoms": 1.2, "density_g_per_cm3": 5.63, "volume_Å3_per_atom": 29.46, "magnetic_order": "antiferromagnetic", "kind_of_order_is_decided_in_this_method": true, "net_moment_μB_per_formula_unit": 0.0, "dimensions_of_bonding": 3, "is_polar": false, "nearest_neighbours_Å": {"La–C": 2.51, "La–Al": 3.61}, "neighbours": {"La": "1 C at 2.51 Å, 8 La (4 at 3.54 and 4 at 3.67 Å) and 4 Al at 3.61 Å", "Al": "12 La at 3.61 Å [cuboctahedron]", "C": "6 La at 2.51 Å [CLa₆ octahedron]"}, "lowest_mixture_of_other_formulas": [{"formula": "La3Al", "space_group": "P6_3/mmc", "share_of_atoms": 0.444, "formation_energy_eV_per_atom": null, "structure_is_from": "the Materials Project"}, {"formula": "La2C", "space_group": "R-3m", "share_of_atoms": 0.333, "formation_energy_eV_per_atom": null, "structure_is_by_analogy": true}, {"formula": "LaAl", "space_group": "Cmcm", "share_of_atoms": 0.222, "formation_energy_eV_per_atom": -0.466, "structure_is_from": "the Materials Project"}], "energy_above_that_mixture_meV_per_atom": null}, "structure": {"cell": {"a": 10.198}, "sites": [["La", "24e", 0.2458, 0, 0], ["Al", "8c", 0.25, 0.25, 0.25], ["C", "4a", 0, 0, 0]], "relaxed_in": "r²SCAN", "before_relaxation": {"source": "a calculated one from the Alexandria database", "space_group": "Fm-3m", "cell": {"a": 10.18}, "sites": [["La", "24e", 0.2458, 0, 0], ["Al", "8c", 0.25, 0.25, 0.25], ["C", "4a", 0, 0, 0]]}}, "notes_on_the_results": {"notes": ["The hull is built from a list of measured and predicted phases of these elements, in the same method. Most of those were relaxed by a learned potential and then loosely by DFT, which in a few left the potential's cell as it was. Unlike the crystal, the competing phases and elements weren't searched for opposed orders of spins that no one atom holds, which could lower some of them.", "The relaxed crystal is itself among the listed phases, one from Alexandria.", "Each spin is spread over several atoms or lies between them. The spin density's absolute value adds up to 1.03 μB per formula unit, and the moments within atomic spheres, without their signs, to 0.24. The state that counts as parallel spins has a net moment of 1.20 μB per formula unit. DFT often gives a metal weak moments that the real one lacks, so this one's may not be real."]}, "run_times": {"relaxation_and_ground_state": ["The learned potential PET-MAD, first guess at the structure, which DFT may not use (9 atoms): 9 s on 4 vCPUs (Intel Xeon).", "r²SCAN single point, 14 runs: from 8 s (9 atoms, 5×5×5 k-mesh, light settings) to 3.0 min (18 atoms, 256 k-points, spin-polarised) on 4 vCPUs, summing to 12 min.", "r²SCAN relaxation (9 atoms, 5×5×5 k-mesh, spin-polarised, 4 steps): 12 s on 16 vCPUs (AMD EPYC).", "r²SCAN relaxation (9 atoms, 5×5×5 k-mesh, 4 steps): 12 s on 4 vCPUs (AMD EPYC).", "r²SCAN single point with band energies (18 atoms, 256 k-points, bands at 68 k-points, spin-polarised): 2.4 min on 4 vCPUs (Intel Xeon).", "Together these used 63 vCPU-minutes."]}}